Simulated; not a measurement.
{"formula": "LiYAuGa", "space_group": "F-43m", "property": "relaxed structure and formation energy", "method": {"name": "r²SCAN", "program": "our DFT code", "known_error": "On alloys and other crystals with few anions or none in our tests, it missed measured formation enthalpies by 0.05 eV per atom and volumes by 1.5% on average. Its competing phases and elements may have used any of our builds. Put on one zero, their energies agreed within 0.13 meV per atom in nine of ten, but about one magnetic run in fifty ended in another state."}, "notes": ["A learned potential took the relaxation's first steps, and DFT finished it. No distortion of lower symmetry was looked for, except any that an order of spins or orbitals brings, so the crystal may be unstable against one.", "The values with spin–orbit coupling rest on a further run, with no atom moved. All the others leave it out. In our tests on six compounds, our DFT code and VASP differed by 0.01 eV per atom on average in the coupling's effect on the formation energy.", "The hull is built from a list of measured and predicted phases of these elements, in the same method. Most of those were relaxed by a learned potential and then loosely by DFT, which in a few left the potential's cell as it was.", "In our tests the cohesive energies of 22 transition metals missed by 0.4 eV per atom on average, and a compound carries its elements' errors in proportion.", "Our list of phases has no other structure of this formula, so none was compared.", "In an intermetallic compound, boride, carbide or silicide of a transition metal, the gap in r²SCAN can be too wide as well as too narrow."], "caution": "Some of these results are doubtful; see the notes after them.", "values": {"formation_energy_eV_per_atom": -0.674, "energy_above_hull_meV_per_atom": 44, "cohesive_energy_eV_per_atom": 3.66, "band_gap_eV": 0.36, "gap_is_direct": false, "least_direct_gap_eV": 1.26, "density_g_per_cm3": 8.25, "volume_Å3_per_atom": 18.24, "magnetic_order": "none", "formation_energy_with_spin_orbit_eV_per_atom": -0.695, "band_gap_with_spin_orbit_eV": 0.39, "least_direct_gap_with_spin_orbit_eV": 1.2, "dimensions_of_bonding": 3, "is_polar": false, "nearest_neighbours_Å": {"Li–Ga": 2.87, "Li–Y": 2.87, "Y–Au": 2.87}, "neighbours": {"Li": "4 Y at 2.87 Å, 4 Ga at 2.87 Å and 6 Au at 3.32 Å", "Y": "4 Au at 2.87 Å, 4 Li at 2.87 Å and 6 Ga at 3.32 Å", "Au": "4 Y at 2.87 Å, 4 Ga at 2.87 Å and 6 Li at 3.32 Å", "Ga": "4 Li at 2.87 Å, 4 Au at 2.87 Å and 6 Y at 3.32 Å"}, "lowest_mixture_of_other_formulas": [{"formula": "YAuGa", "space_group": "Imm2", "share_of_atoms": 0.5, "formation_energy_eV_per_atom": -0.921, "structure_is_by_analogy": true}, {"formula": "Li3Au", "space_group": "Pmmn", "share_of_atoms": 0.333, "formation_energy_eV_per_atom": -0.393, "structure_is_from": "Alexandria"}, {"formula": "YGa", "space_group": "Cmcm", "share_of_atoms": 0.167, "formation_energy_eV_per_atom": -0.764, "structure_is_from": "the Materials Project"}], "energy_above_that_mixture_meV_per_atom": 44}, "structure": {"cell": {"a": 6.633}, "sites": [["Li", "4a", 0, 0, 0], ["Y", "4c", 0.25, 0.25, 0.25], ["Au", "4b", 0.5, 0.5, 0.5], ["Ga", "4d", 0.75, 0.75, 0.75]], "relaxed_in": "r²SCAN", "before_relaxation": {"source": "a calculated one from the Open Quantum Materials Database", "space_group": "F-43m", "cell": {"a": 6.672}, "sites": [["Li", "4a", 0, 0, 0], ["Y", "4c", 0.25, 0.25, 0.25], ["Au", "4b", 0.5, 0.5, 0.5], ["Ga", "4d", 0.75, 0.75, 0.75]]}}, "notes_on_the_results": {"notes": ["With a gap as narrow as this crystal's, r²SCAN can put the wrong valley lowest, as it does in Ge.", "The formation energy is relative to bcc Li, hcp Y (ferromagnetic in r²SCAN, unlike the real metal; the moments lower that metal by about 40 meV per Y atom), fcc Au and α-Ga.", "The Li₃Au in the mixture lies 4 meV per atom below a measured form, which is in space group Fm-3m (COD 1510223).", "No moments survive from a start with parallel spins.", "The band gap is indirect, from a point near k = (0.27, 0.27, 0) to X. The least direct gap lies at a point near k = (0.29, 0.29, 0). Here k is in the reciprocal axes of the conventional cell."]}, "run_times": {"relaxation_and_ground_state": ["The learned potential PET-MAD, first guess at the structure, which DFT may not use (4 atoms): 8 s on 4 vCPUs (AMD EPYC).", "Our DFT code, r²SCAN single point, 3 runs (4 atoms): from 6 s (8×8×8 k-mesh) to 7 s (5×5×5 k-mesh, spin-polarised) on 4 vCPUs (Intel Xeon), summing to 19 s.", "Our DFT code, r²SCAN relaxation (4 atoms, 6×6×6 k-mesh, 4 steps): 7 s on 4 vCPUs (Intel Xeon).", "Our DFT code, r²SCAN single point with band energies, 4 runs (4 atoms, 7×7×7 k-mesh): from 5 s (bands at 26 k-points) to 8 s (bands at 73 k-points) on 4 vCPUs (Intel Xeon), summing to 26 s.", "Our DFT code, r²SCAN+SOC single point with band energies (4 atoms, 6×6×6 k-mesh, bands at 10 k-points): 9 s on 4 vCPUs (Intel Xeon).", "Together these used 4.6 vCPU-minutes."]}}